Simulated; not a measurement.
{"step": "Sc(N(CH3)2)3* → Sc(N(CH3)2)2* + N(CH3)2*", "covered_by": "C2H5*, 11 in the cell, or 5.4 a nm²", "face": "Al₃Sc(111)", "about": "Part of a network of reactions for the thermal atomic layer deposition of Al3Sc on itself. The slab was cut from the crystal at rev-vdW-DF2's lattice (a = 4.094 Å), and is 7.3 Å thick, with its lowest 50% of atoms held and Al and Sc outermost. In rev-vdW-DF2 it had the lowest surface energy of 9 endings of 5 low-index faces that aren't polar, each in its smallest cell, at chemical potentials midway between those of the film's equilibria with its two neighbouring solids. In rev-vdW-DF2's tests of this slab with Cl, CO and an adatom, a finer k-mesh than the energies' moved an energy of adsorption by up to 0.03 eV (2.3%), a wider cell (where the site was the same) by 0.04 eV (2.8%), and more held layers by 0.11 eV (7.6%), where the percentages are of those energies' mean size.", "method": "Plane-wave PAW DFT in our DFT code. rev-vdW-DF2 made the structures and vibrations, from starts that learned potentials proposed, and r²SCAN+rVV10, optB88-vdW and RPBE are single points on those structures. optB88-vdW is close kin to rev-vdW-DF2, so their agreement shows little. RPBE has no dispersion, so it binds large fragments too weakly, to the slab and to each other. A star marks what is adsorbed. Energies are electronic, with no zero-point energy unless they say so. PET-MAD ran with D3 dispersion. The slab is Al84Sc28, with its lowest 56 atoms held, in a cell of 2.03 nm² by 27.5 Å, with a dipole correction. Its k-mesh is 2×2 shifted for structures and 2×2 shifted for energies, which are extrapolated from a Gaussian smearing of 0.2 eV. Each energy had a search for lower electronic states. rev-vdW-DF2's also tested for a magnet, and the other methods have spin only where it found one. In a bond or a structure the slab's atoms are marked (s) and the layer's (l), and z is from the slab's highest atom under the layer alone. Atoms count as bonded within 1.22 times the sum of their covalent radii plus 0.1 Å, and hollows of different stacking aren't told apart. Wavenumbers are with the slab held still, so by the reduced mass the stretch of a bond to one of its atoms is too low, by up to about half where that atom is much the lighter. The layer is held still too, so the stretch of a heavy atom's bond to one of its light atoms can be several times too low. The layer's copies are spectators, and whatever the equation names is added to them. Every structure has that same count, which stay whole on the slab but are arranged anew, and its energy is taken against the layer alone, as its own search arranged it, which needn't be the lowest way. What is added can squeeze the spectators into the rest of a small cell, which can cost more than on a wide face at this coverage. Only a metal atom that is added, bare or in a complex, may bond to spectators, and not if one of its ligands is their like. Any other bond to one counts as another species, and so as another step. Whether such a layer would form, or last at a process's temperature, isn't tested here. Each reactant and product is at its lowest found, in a cell of its own with the whole layer. But Sc(N(CH3)2)3* was sought by landing the free molecule, so a lower form may lie behind a barrier. A path may pass through such a form, and the values still count from the given one.", "the_layer_alone_in_rev-vdW-DF2": {"copies_by_their_bonds": {"C to 1 Al and 1 Sc; H to 1 Sc": 3, "C to 1 Al and 1 Sc; C to 1 Sc; H to 1 Sc": 3, "C to 1 Al and 1 Sc": 3, "C to 1 Al": 2}}, "search": "The learned potential PET-MAD began 18 scans and 40 guesses with the bonds half made, tried tops in 112 further arrangements of the spectators, and refined the lowest. DFT tried 3 of its lowest paths, and a lower one may exist. Moves between sites, of the spectators too, are taken to be faster than the step.", "known_errors": ["Against 15 barriers of small molecules on Ru, Rh, Ir and NiAl, derived from measurements (three are those of functionals that match molecular beams, one of them RPBE), the mean absolute error was 0.41 eV (46% of the mean size) in rev-vdW-DF2, 0.50 (55%) in r²SCAN+rVV10, 0.35 (39%) in optB88-vdW and 0.16 (18%) in RPBE. On average rev-vdW-DF2 put the 7 from the gas 0.56 eV (77%) too low, the 5 splittings on the surface 0.29 eV (31%) too low and the 3 recombinations 0.28 eV (22%) too high. In rev-vdW-DF2, 29 differences between them of over 0.2 eV (0.87 on average) were 58% off, and 86% had the right sign. So rev-vdW-DF2 missed our pass mark (0.2 eV and 25%, with differences under 50% off and 85% right in sign). RPBE met it. Trends between faces are barely tested. No measured case had a halogen, a precursor or a large ligand, or was on Mo or a silicide.", "In all 26 whole reactions that were checked against tabulated enthalpies (of metal halides, carbonyls and RuO₄), all four methods put the way from the gaseous precursor to the film too far uphill, by a mean 1.6 to 1.9 eV a molecule (47% to 57% of the mean size). Their spread doesn't show this error, and how it's shared among the steps is unknown.", "That check is of clean faces. Among spectators only two values were checked, water's binding among O on Ru and CO's barrier to burning among O on Rh (with 0.44 of a layer, against the measured 0.5), and the mean absolute error was 0.18 eV (20% of the mean size) in rev-vdW-DF2, 0.33 (37%) in r²SCAN+rVV10, 0.18 (21%) in optB88-vdW and 0.27 (30%) in RPBE. These are too few for a pass.", "A lower arrangement may exist. A fragment that is no step's reactant has seldom had such a start.", "Of 161 random states and tops on covered faces, a search twice as long from another seed found one lower by over 0.1 eV for 29 (18%), by 1.12 eV at most, and only a higher one for 25. It found one for 1 of the 2 that had none.", "In 14 random cases with no spin in the narrower cells, VASP's r²SCAN+rVV10 gave the saddles' heights over their two ends within 0.008 eV of this program's on average (1.0% of their mean size), and 0.04 eV at worst."], "outcome": "The top is a saddle that was converged on DFT's forces, with a negative curvature along its mode. DFT relaxations from its two sides gave the structures before and after it. Those could stop at 0.05 eV/Å, so either may be a shelf and no true minimum.", "top_above_the_reactants_eV": {"covered": {"rev-vdW-DF2": 1.95, "r²SCAN+rVV10": 1.97, "optB88-vdW": 1.86, "RPBE": 2.82, "range": "0.96 eV, 45% of their mean size (0.11 eV without RPBE)"}, "clean": {"rev-vdW-DF2": 0.74, "r²SCAN+rVV10": 0.74, "optB88-vdW": 0.82, "RPBE": 0.48}}, "top_above_the_free_molecule_eV": {"covered": {"rev-vdW-DF2": 0.99, "r²SCAN+rVV10": 0.93, "optB88-vdW": 0.66, "RPBE": 3.16, "range": "2.50 eV, 174% of their mean size (0.33 eV without RPBE)", "signs": "agree"}, "clean": {"rev-vdW-DF2": -2.01, "r²SCAN+rVV10": -2.19, "optB88-vdW": -2.11, "RPBE": -0.27}}, "rise_of_the_top_from_the_clean_face_eV": {"rev-vdW-DF2": 3.01, "r²SCAN+rVV10": 3.13, "optB88-vdW": 2.77, "RPBE": 3.42, "range": "0.65 eV, 21% of their mean size (0.36 eV without RPBE)", "signs": "agree"}, "rates": {"about": "By transition-state theory, at kT/h over the highest in free energy of the top and the two sides, with no tunnelling, diffusion or count of equivalent paths. Where two fragments meet, a constant is per site, and is to be multiplied by both coverages. The adsorbate's atoms vibrate harmonically on a rigid slab, with imaginary modes and those under 50 cm⁻¹ raised to that, which understates the entropy of what is loosely bound. They leave out the layer's own vibrations and the entropy of its arrangements. The products apart have no energy here, so no rise to them is counted.", "°C": [200, 300, 400], "forward": {"rev-vdW-DF2_zero_point_change_to_the_top_eV": 0.04, "rev-vdW-DF2_prefactor_over_the_top_at_300_°C_per_s": "1.6e+10", "log10_rate_constant_per_s": {"rev-vdW-DF2": [-10.9, -7.3, -4.7], "r²SCAN+rVV10": [-11.2, -7.5, -4.9], "optB88-vdW": [-10.1, -6.6, -4.1], "RPBE": [-20.2, -14.9, -11.2], "range": [10.1, 8.3, 7.1], "range_without_RPBE": [1.1, 0.9, 0.8]}}, "from_the_gas": {"about": "Of an ideal gas that is trapped at every collision, and then either leaves or takes this step, on 15 sites a nm². It assumes a free way to where the path begins, which may be a ready hole in the layer, so the real chance may be orders of magnitude lower.", "collisions_per_site_and_s_at_10_Pa": [6100.0, 5500.0, 5100.0], "log10_chance_per_collision_if_the_way_in_is_free": {"rev-vdW-DF2": [-19.0, -17.0, -15.5], "r²SCAN+rVV10": [-18.4, -16.5, -15.1], "optB88-vdW": [-15.5, -14.1, -13.0], "RPBE": [-42.1, -36.0, -31.7], "range": [26.6, 21.9, 18.7], "range_without_RPBE": [3.5, 2.9, 2.5]}}}, "in_rev-vdW-DF2": {"apart": {"Sc(N(CH3)2)3*": "it lies clear of the slab; Sc to a spectator's C; Sc to a spectator's H"}, "along_the_path": {"before": {"eV_against_the_top_on_the_structures_mesh": -0.62, "parting_Sc1–N6_Å": 2.23, "bonded": "N to 1 Al; Sc to a spectator's C; Sc to a spectator's H"}, "top": {"eV_against_the_top_on_the_structures_mesh": 0.0, "parting_Sc1–N6_Å": 3.21, "bonded": "N to 1 Al; Sc to a spectator's C (×2); Sc to a spectator's H (×2)"}, "after": {"eV_against_the_top_on_the_structures_mesh": -0.15, "parting_Sc1–N6_Å": 4.43, "bonded": "N to 1 Al; Sc to a spectator's C (×3); Sc to a spectator's H (×2)"}}, "at_the_top": {"bonds_to_the_slab_Å": {"N6–Al(s)": [1.98]}, "own_bonds_Å": {"Sc1–H4": 2.25, "C2–N6": 1.44, "N6–C7": 1.46, "Sc1–C11": 2.74, "Sc1–N15": 1.99, "C11–N15": 1.45, "N15–C16": 1.45, "Sc1–N24": 1.99, "C20–N24": 1.45, "N24–C25": 1.45}, "bader_charge_e": -0.08, "bader_charges_e": {"Sc1": 1.8, "C2": 0.35, "N6": -1.31, "C7": 0.31, "C11": 0.32, "N15": -1.15, "C16": 0.36, "C20": 0.35, "N24": -1.14, "C25": 0.34}, "work_function_eV": {"the_layer_alone": 3.36, "with_it": 3.02}, "wavenumbers_cm-1": "4i 49 58 75 90 90 106 120 128 140 158 172 186 191 206 224 232 235 239 281 291 294 316 321 338 343 367 490 527 539 912 915 944 1036 1039 1049 1059 1061 1073 1104 1108 1109 1135 1135 1145 1195 1224 1231 1370 1383 1387 1388 1396 1409 1411 1415 1419 1422 1426 1435 1440 1441 1448 1457 1468 1478 2576 2811 2837 2844 2846 2851 2856 2865 2870 2877 2879 2891 2916 2959 2993 3005 3015 3028", "to_the_nearest_spectators_Å": ["Sc1–C(l) 2.57", "Sc1–H(l) 2.19", "Sc1–C(l) 2.74", "Sc1–H(l) 2.26", "H3–H(l) 2.07", "H9–H(l) 2.21", "H10–H(l) 2.33"], "structure_Å": "Sc1 0.00 0.00 4.28; C2 1.25 -2.51 3.09; H3 2.18 -2.13 2.64; H4 1.12 -1.94 4.07; H5 1.43 -3.54 3.45; N6 0.14 -2.42 2.18; C7 -0.93 -3.31 2.64; H8 -1.35 -2.98 3.60; H9 -1.76 -3.33 1.91; H10 -0.58 -4.36 2.75; C11 -2.00 -0.55 6.06; H12 -2.05 0.48 5.65; H13 -2.99 -1.01 5.87; H14 -1.89 -0.43 7.16; N15 -0.92 -1.31 5.47; C16 -0.80 -2.61 6.08; H17 -1.72 -3.22 5.94; H18 -0.63 -2.53 7.17; H19 0.04 -3.18 5.65; C20 0.92 0.97 7.07; H21 0.39 1.75 7.65; H22 0.49 -0.01 7.34; H23 1.97 0.98 7.41; N24 0.82 1.20 5.64; C25 1.42 2.47 5.30; H26 1.34 2.69 4.22; H27 2.50 2.51 5.55; H28 0.94 3.31 5.84; Al(s) 0.49 -2.32 0.23; C(l) 1.36 0.58 2.17; H(l) 0.70 -0.31 2.22; C(l) -1.65 1.83 3.08; H(l) -1.42 0.80 2.70; H(l) 4.01 -2.47 1.75; H(l) -3.15 -4.71 2.92; H(l) -1.53 -5.94 1.33"}}, "notes": ["Sc(N(CH3)2)3* is bound differently on the clean face (Sc to 3 Al and 3 Sc; N to 1 Sc (×3)), so the two faces' values are of unlike states.", "The two faces' tops are bound in unlike ways, so their difference includes a change of path.", "In RPBE the reactant lies above the free molecule at this structure, so barriers and rates from that state mean little there."], "run_times": ["a search for a fragment's layers with the learned potential PET-MAD (287 atoms): 15,660 s on 16 vCPUs (Intel Xeon).", "anneals by molecular dynamics, and relaxations with a learned potential, and not DFT (189 atoms): 122 s on one shared H100.", "relaxations with a learned potential, and not DFT (189 atoms): 2 s on one shared H100.", "rev-vdW-DF2 relaxation of a slab in our DFT code, 5 runs (189 atoms): 220 to 486 s each on 16 vCPUs (AMD EPYC, Intel Xeon).", "rev-vdW-DF2 single point on a slab in our DFT code, with a search for lower electronic states, 4 runs (189 to 217 atoms): 50 to 416 s each on 16 vCPUs (AMD EPYC, Intel Xeon).", "a search for a fragment's poses with the learned potential PET-MAD (140 atoms): 2,097 s on 16 vCPUs (AMD EPYC).", "a search for a step's saddles with the learned potential PET-MAD, 2 runs (140 to 217 atoms): 2,489 to 6,274 s each on 16 vCPUs (AMD EPYC, Intel Xeon).", "a search for a fragment's poses among spectators with the learned potential PET-MAD (217 atoms): 4,356 s on 16 vCPUs (Intel Xeon).", "rev-vdW-DF2 search for a saddle and its ends in our DFT code, with the learned potential PET-MAD choosing the steps (217 atoms): 5,609 s on 16 vCPUs (Intel Xeon).", "r²SCAN+rVV10 single point on a slab in our DFT code, with a search for lower electronic states, 2 runs (189 to 217 atoms): 170 to 548 s each on 16 vCPUs (AMD EPYC, Intel Xeon).", "optB88-vdW single point on a slab in our DFT code, with a search for lower electronic states, 2 runs (189 to 217 atoms): 52 to 143 s each on 16 vCPUs (AMD EPYC, Intel Xeon).", "RPBE single point on a slab in our DFT code, with a search for lower electronic states, 2 runs (189 to 217 atoms): 42 to 58 s each on 16 vCPUs (AMD EPYC).", "rev-vdW-DF2 force constants of an adsorbate by finite differences in our DFT code, 5 runs (217 atoms): 932 to 3,007 s each on 16 vCPUs (AMD EPYC, Intel Xeon)."]}